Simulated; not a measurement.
{"formula": "Na2Ti3O7", "space_group": "P2_1/m", "property": "relaxed structure and ground state", "method": {"name": "RPBE", "program": "dft", "in_general": "The crystal is relaxed with density functional theory in a plane-wave PAW code, using RPBE, a GGA functional, with spin. DFT starts from a learned potential's guess (PET-MAD or PET-OMat) where that lies near the starting structure, and from the starting structure too where the guess goes far. A few collinear magnetic orders are tried wherever a moment survives, and the relaxation keeps the starting symmetry unless such an order lowers it. All this is at 0 K, for perfectly ordered crystals, without zero-point energy, spin–orbit coupling, a Hubbard U or long-range dispersion forces."}, "structure": {"cell": {"a": 8.775, "b": 3.84, "c": 9.348, "beta": 101.73}, "sites": [["Na", "2e", 0.0041, 0.25, 0.1559], ["Na", "2e", 0.1808, 0.25, 0.5973], ["Ti", "2e", 0.5324, 0.25, 0.2777], ["Ti", "2e", 0.647, 0.25, 0.9838], ["Ti", "2e", 0.744, 0.25, 0.6706], ["O", "2e", 0.3084, 0.25, 0.3196], ["O", "2e", 0.4154, 0.25, 0.045], ["O", "2e", 0.5129, 0.25, 0.7522], ["O", "2e", 0.6519, 0.25, 0.458], ["O", "2e", 0.7172, 0.25, 0.1845], ["O", "2e", 0.8212, 0.25, 0.9085], ["O", "2e", 0.9378, 0.25, 0.6544]], "relaxed_in": "RPBE", "starting_structure": "a measured one from the Crystallography Open Database", "before_relaxation": {"space_group": "P2_1/m", "cell": {"a": 8.571, "b": 3.804, "c": 9.135, "beta": 101.57}, "sites": [["Na", "2e", 0.008, 0.25, 0.154], ["Na", "2e", 0.182, 0.25, 0.595], ["Ti", "2e", 0.5278, 0.25, 0.2806], ["Ti", "2e", 0.642, 0.25, 0.9811], ["Ti", "2e", 0.7467, 0.25, 0.673], ["O", "2e", 0.291, 0.25, 0.313], ["O", "2e", 0.405, 0.25, 0.031], ["O", "2e", 0.497, 0.25, 0.745], ["O", "2e", 0.64, 0.25, 0.473], ["O", "2e", 0.721, 0.25, 0.195], ["O", "2e", 0.814, 0.25, 0.885], ["O", "2e", 0.938, 0.25, 0.645]]}}, "values": {"volume_Å3_per_atom": 12.85, "density_g_per_cm3": 3.25, "formation_energy_eV_per_atom": -2.625, "band_gap_eV": 3.0, "least_direct_gap_eV": 3.04, "magnetic_order": "none"}, "measured": ["Measured at an unlisted temperature: a = 8.571 Å, b = 3.804 Å, c = 9.135 Å and β = 101.57° (Andersson and Wadsley, Acta Crystallographica 14, 1245, 1961; COD 2310331). The relaxed volume is 5.7% larger. In the measured cell, the relaxed fractional coordinates put every atom within 0.22 Å of its measured place. One O atom's nearest neighbours in the measured crystal include Ti at 1.91 Å, and in the relaxed one those two lie 2.19 Å apart."], "notes_on_the_results": {"notes": ["Relaxed Na₂Ti₃O₇: space group P2_1/m, 24 atoms in the primitive cell, 12.85 Å³ per atom, 3.25 g/cm³", "Neighbours: Na1 has 7 O at 2.53 to 2.79 Å. Na2 has 9 O at 2.30 to 3.05 Å. Ti1 and Ti2 have 6 O at 1.79 to 2.24 Å [TiO₆ octahedron, uneven bonds, angles 78 to 105°]. Ti3 has 6 O (1 at 1.74 and 5 at 1.98 to 2.31 Å) [TiO₆ octahedron, uneven bonds, angles 76 to 104°]. O1 has 3 Ti (2 at 1.98 and 1 at 2.08 Å) and 1 Na at 2.79 Å. O2 has 4 Ti (2 at 2.00, 1 at 2.21 and 1 at 2.22 Å). O3 has 4 Ti (2 at 1.97, 1 at 2.24 and 1 at 2.31 Å, the nearest two 154° apart). O4 has 2 Ti at 1.79 and 1.99 Å (169° apart) and 2 Na at 2.53 Å. O5 has 2 Ti at 1.85 and 1.99 Å (108° apart) and 3 Na (1 at 2.58 and 2 at 2.81 Å). O6 has 2 Ti at 1.81 and 2.19 Å (107° apart) and 3 Na (1 at 2.53 and 2 at 2.60 Å). O7 has 1 Ti at 1.74 Å and 5 Na (1 at 2.30, 2 at 2.59 and 2 at 3.05 Å). The shortest Ti–Ti distance is 3.11 Å, Na–Ti 3.12 Å and Na–Na 3.48 Å.", "DFT ends in this structure both from the starting structure and from a learned potential's guess.", "Formation energy: −2.625 eV per atom, from bcc Na (space group Im-3m), hcp Ti (space group P6_3/mmc) and O₂ molecules.", "Magnetism: no moments survive from a start with parallel spins.", "Band gap (RPBE): 3.00 eV, indirect, from Γ to the zone-boundary point k = (0, 0, 0.5). The least direct gap is 3.04 eV, at Γ. Here k is in the reciprocal axes of the conventional cell."]}, "run_times": {"this_calculation": ["The learned potential PET-MAD, first guess at the structure, which DFT may not use (24 atoms): 17 s on 4 vCPUs (Intel Xeon).", "RPBE single point, 3 runs (24 atoms): from 10 s (120 k-points) to 18 s (36 k-points, spin-polarised) on 4 vCPUs (AMD EPYC), summing to 44 s.", "RPBE relaxation (24 atoms, 36 k-points, 12 steps): 27 s on 16 vCPUs (AMD EPYC).", "RPBE relaxation (24 atoms, 30 k-points, 9 steps): 39 s on 4 vCPUs (AMD EPYC).", "RPBE single point with band energies, 2 runs (24 atoms, 30 k-points): 5 s (bands at 53 k-points) and 14 s (bands at 88 k-points) on 16 vCPUs.", "Together these used 19 vCPU-minutes."]}}